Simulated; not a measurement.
{"formula": "MnH2Cl4", "space_group": "C2/m", "property": "altermagnetism and spin splitting", "method": {"name": "r²SCAN+U+rVV10 (U = 1.7 eV on Mn)", "program": "dft", "known_error": "Its classing of a given order agreed with a second analysis for all 137 antiferromagnets in our tests, so it is as sure as the calculated order and structure."}, "notes": ["These values belong to the calculated collinear order, which may well not be the real one, and another order would have others.", "The remaining notes are on the crystal's structure and ground state.", "In our tests on five chlorides and bromides, the gap in r²SCAN with a U was up to 1.5 eV too narrow.", "r²SCAN+U+rVV10 can choose the wrong magnetic order, or give one to a crystal that really has none."], "caution": "The crystal's structure or ground state is in some doubt; see the notes after the results.", "values": {"is_altermagnet": false, "largest_spin_moment_within_a_sphere_μB": 4.48}, "structure": {"cell": {"a": 11.621, "b": 3.688, "c": 6.47, "beta": 94.22}, "sites": [["Mn", "2a", 0, 0, 0], ["H", "4i", 0.2294, 0, 0.2711], ["Cl", "4i", 0.129, 0, 0.3563], ["Cl", "4i", 0.3804, 0, 0.1324]], "relaxed_in": "r²SCAN+U+rVV10 (U = 1.7 eV on Mn)", "starting_structure": "a calculated one from the Alexandria database"}, "ground_state": {"method": "r²SCAN+U+rVV10", "program": "dft", "energy_above_hull_meV_per_atom": 24, "magnetic_order": "antiferromagnetic", "kind_of_order_is_decided_in_this_method": false}, "notes_on_the_results": {"notes": ["In the calculated order, spins are parallel out to 3.69 Å, and opposed in all of the Mn–Mn pairs at 6.10 Å and in all at 6.47 Å. The real crystal's pattern can be another.", "It isn't an altermagnet, since a translation takes one spin's atoms to the other's, which makes the two spins' bands the same at every k-point. None of the orders that were searched is one.", "The remaining notes are on the crystal's structure and ground state.", "The crystal's relaxation moved far from the starting structure.", "The crystal's relaxation began in space group P-1 with 7 atoms in the primitive cell, and ended within 0.03 Å of the higher symmetry of space group C2/m.", "The magnetic order is undecided, since the lowest states are too close to rank with confidence.", "The gap depends on the order: in r²SCAN+U+rVV10 and on the same k-points, another state, with a net moment of 5.0 μB per formula unit, has a gap that is 0.17 eV narrower."]}}